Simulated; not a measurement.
{"formula": "ReB2", "space_group": "P6_3/mmc", "property": "sound speeds, the Debye temperature, and rough estimates of the thermal conductivity", "method": {"name": "Christoffel's equation for sound, starting from the crystal as relaxed in revTPSS", "program": "VASP 6.6.1", "run_in": "revTPSS", "by_quantity": ["Debye temperature, longitudinal speed of sound, transverse speed of sound: revTPSS, from the elastic constants"], "in_general": "The elastic constants, from strained cells in the ground state's own method, give the speeds and the Debye temperature. Cahill's model gives the conductivity of a glass, and Slack's formula a rough one for the crystal, with no scattering calculated and the anharmonicity guessed from Poisson's ratio. In our test on 51 measured crystals, with r²SCAN's elastic constants, Slack's was typically off by a factor of 2.6, either way. The ground state's own program gives the stresses. Our own scripts fit the elastic constants to them, and apply the published formulas."}, "values": {"longitudinal_sound_speed_of_a_polycrystal_in_km/s": 7.62, "shear_sound_speed_of_a_polycrystal_in_km/s": 4.74, "Debye_mean_of_the_sound_speeds_in_km/s": 5.19, "highest_sound_speed_in_any_direction_in_km/s": 9.13, "lowest_sound_speed_in_any_direction_in_km/s": 4.39, "acoustic_impedance_of_a_polycrystal_in_MRayl": 97.9, "Debye_temperature_from_the_elastic_constants_in_K": 744, "least_lattice_thermal_conductivity_at_300_K_by_Cahill's_model_in_W/(m_K)": 1.61, "lattice_thermal_conductivity_at_300_K_by_Slack's_formula_in_W/(m_K)": null}, "structure": {"cell": {"a": 2.883, "c": 7.468}, "sites": [["Re", "2c", "1/3", "2/3", 0.25], ["B", "4f", "1/3", "2/3", 0.5479]], "relaxed_in": "revTPSS", "starting_structure": "a measured one from the Crystallography Open Database"}, "notes_on_the_results": {"notes": ["Sound, from the elastic constants by VASP's revTPSS: in a polycrystal 7.62 km/s lengthwise and 4.74 in shear, from a bulk modulus of 361 GPa, a shear modulus of 289 GPa and a density of 12.84 g/cm³. Its acoustic impedance is 97.9 MRayl.", "The three waves' speeds in km/s are 7.24, 4.70 and 4.39 along a; 9.13, 4.70 and 4.70 along c. Over all directions they range from 4.39 to 9.13.", "Debye temperature: 744 K, from a mean speed of 5.19 km/s, which is over the single crystal's directions and weights the slowest waves most.", "Cahill's model gives 1.61 W/(m K) at 300 K for the conductivity that its lattice would have as a glass, which is roughly the least that it could have.", "In revTPSS it is a metal, whose electrons carry and scatter heat, so Slack's estimate is left out."]}, "run_times": {"this_calculation": ["The learned potential PET-OMat, finite-difference Hessian to precondition DFT's relaxation, 4 runs (6 atoms): 11 to 12 s each on 4 vCPUs (AMD EPYC), summing to 47 s.", "VASP, revTPSS relaxation in a fixed cell for the elastic constants, 2 runs (6 atoms, 4,761 k-points): 66 s (2 steps) and 2.3 min (3 steps) on 16 vCPUs.", "VASP, revTPSS relaxation in a fixed cell for the elastic constants, 2 runs (6 atoms, 4,761 k-points, 3 steps): 5.7 to 6.4 min each on 32 vCPUs (Intel Xeon).", "Together these used 7.4 vCPU-hours."]}}